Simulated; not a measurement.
{"formula": "SrGaAsO", "space_group": "P6_3mc", "property": "Seebeck coefficient against doping and temperature", "of": {"carriers": "holes"}, "method": {"name": "Boltzmann equation at a constant relaxation time, on HSE06's bands with spin–orbit coupling, as our own script fitted them to its levels and r²SCAN's", "program": "The DFT code and BoltzTraP2 26.3.1", "known_error": "In our only tests with gaps over 1 eV in r²SCAN, on three oxides and TiCoSb, whose gaps reach 2.2 eV, it fell short of all 14 measured coefficients, typically by a third. Our checks add no k-points between the lines that a note describes, so a value can occasionally be off by several times what they show, above all where many bands cross near an edge, as in a supercell."}, "notes": ["Each mass is that of one parabolic band with as many holes and the same conductivity or Seebeck coefficient.", "While one sign of carrier conducts, the coefficient depends on how the relaxation time changes with energy, and not on its length. The second set of values has scattering in proportion to the density of states, which in doped crystals missed measurements by more, nearly always falling short, and sometimes had the wrong sign.", "Doping only moves the Fermi level in the static crystal's bands, which is crude at 10²¹ per cm³. Phonon drag and polarons are left out, and whether the crystal can be so doped or so heated isn't calculated.", "The remaining notes are on the crystal's structure and ground state.", "The gap in r²SCAN is typically 20 to 30% too narrow, by our tests."], "caution": "Some of these results are doubtful; see the notes after them.", "values": {"net_doping_per_cm3": [1e+18, 1e+19, 1e+20, 1e+21], "seebeck_coefficient_microvolt_per_K": {"300 K": [388, 204, 87, 40], "600 K": [521, 328, 170, 74], "900 K": [608, 412, 234, 101]}, "seebeck_coefficient_with_scattering_by_density_of_states_microvolt_per_K": {"300 K": [316, 131, 19, 27], "600 K": [423, 230, 75, 50], "900 K": [499, 304, 134, 69]}, "seebeck_coefficient_by_axis_microvolt_per_K": {"a": {"300 K": [387, 203, 87, 41], "600 K": [521, 328, 170, 75], "900 K": [609, 413, 235, 102]}, "c": {"300 K": [406, 219, 82, null], "600 K": [517, 322, 150, null], "900 K": [579, 382, 196, null]}}, "conductivity_over_relaxation_time_1e18_per_ohm_m_s": {"300 K": [0.086, 0.79, 5.3, 39], "600 K": [0.06, 0.58, 4.8, 39], "900 K": [0.049, 0.49, 4.5, 39]}, "conductivity_over_relaxation_time_by_axis_1e18_per_ohm_m_s": {"a": {"300 K": [0.12, 1.1, 7.7, 58], "600 K": [0.087, 0.84, 7.0, 58], "900 K": [0.072, 0.71, 6.6, 58]}, "c": {"300 K": [0.0081, 0.078, 0.59, null], "600 K": [0.0061, 0.059, 0.49, null], "900 K": [0.0046, 0.046, 0.4, null]}}, "fermi_level_below_the_valence_band_top_eV": {"300 K": [-0.05, 0.01, 0.12, 0.37], "600 K": [-0.18, -0.06, 0.09, 0.37], "900 K": [-0.34, -0.15, 0.04, 0.36]}, "conductivity_mass_in_electron_masses": {"300 K": [0.33, 0.36, 0.53, 0.72], "600 K": [0.47, 0.49, 0.58, 0.71], "900 K": [0.57, 0.58, 0.62, 0.72]}, "seebeck_mass_in_electron_masses": {"300 K": [0.44, 0.46, 0.66, 1.3], "600 K": [0.62, 0.64, 0.79, 1.3], "900 K": [0.81, 0.82, 0.92, 1.2]}, "highest_power_factor_over_relaxation_time_1e10_W_per_m_K2_s": {"300 K": 6.4, "600 K": 22, "900 K": 40}, "doping_at_that_power_factor_per_cm3": {"300 K": 9e+20, "600 K": 8e+20, "900 K": 8e+20}, "seebeck_coefficient_at_that_power_factor_microvolt_per_K": {"300 K": 43, "600 K": 83, "900 K": 114}, "with_a_coefficient_of_at_least_100_microvolt_per_K": {"highest_power_factor_over_relaxation_time_1e10_W_per_m_K2_s": {"300 K": 3.9, "600 K": 21}, "doping_at_that_power_factor_per_cm3": {"300 K": 7e+19, "600 K": 5e+20}, "seebeck_coefficient_at_that_power_factor_microvolt_per_K": {"300 K": 100, "600 K": 101}}, "gap_of_these_bands_eV": 2.08}, "structure": {"cell": {"a": 4.024, "c": 11.828}, "sites": [["Sr", "2b", "1/3", "2/3", 0], ["Ga", "2a", 0, 0, 0.2206], ["As", "2b", "1/3", "2/3", 0.2951], ["O", "2a", 0, 0, 0.0636]], "relaxed_in": "r²SCAN", "starting_structure": "a calculated one from the Alexandria database"}, "ground_state": {"method": "r²SCAN", "program": "dft", "energy_above_hull_meV_per_atom": 0, "magnetic_order": "none"}, "notes_on_the_results": {"notes": ["The bands are r²SCAN's, corrected by a fit to HSE06's own levels at 41 k-points. Near the edges the fit misses a point that is left out of it by about 1 meV, on average.", "The bands have a gap of 2.08 eV, against a gap of 1.68 eV in r²SCAN with spin–orbit coupling.", "Within 0.3 eV of their top, the valence bands have maxima at Γ (one valley), at A (one valley, in one spin–orbit branch, 0.08 eV lower), at Γ (one valley, 0.21 eV lower) and at A (one valley, in one spin–orbit branch, 0.29 eV lower). Valleys with a barrier of under 15 meV between them count as one. Where the coupling parts the spins, a valley that is named for a point may lie beside it. Where two bands cross, the interpolation can make the crossing look like a valley.", "The sums count the calculated bands' states within 1.2 eV of the band edges, with BoltzTraP2's limit on the Fermi function's argument (fd._FD_XMAX) set to 60. For the second set, our script finds the mean squared velocity at each energy in bins of 0.005 meV, on up to eight randomly shifted k-meshes.", "BoltzTraP2 interpolated the bands from 126 k-points that symmetry leaves distinct, and misses further points near the edges by about 2 meV. The crystal's lattice planes lie up to 11.8 Å apart, so each k-point near a band edge was put on a line of 16 across the zone, at right angles to those planes. As a check, the sums were repeated with lines of half as many, and with a Fourier series that is smoother from one line to the next, each time with other random shifts. That changes the given tables of Seebeck coefficients and conductivities by 4% or less, with a coefficient's size taken as at least 86 μV/K and at most 500. Any that it changes by over 5%, or doesn't give, is null, as is an axis's coefficient wherever its conductivity is. So is any mass or power factor that rests on one, or itself changes by over 10%, or whose best doping isn't settled.", "The values without an axis are for grains of all orientations side by side. It can conduct under 5% as well along c as it does at best, so the coefficient there is of little use.", "The highest power factor is sought among the dopings of 10¹⁷ to 10²¹ per cm³ that give the coefficient the carriers' own sign, and leave the Fermi level within 0.5 eV of the gap. At 300 and 600 K its coefficient is under 100 μV/K in size, so the carriers' own conduction of heat would leave a poor thermoelectric."]}, "run_times": {"this_property": ["r²SCAN+SOC single point with band energies, 2 runs (8 atoms, 72 k-points): 11 s (bands at 36 k-points) and 17 s (bands at 57 k-points) on 16 vCPUs (AMD EPYC).", "r²SCAN+SOC single point with band energies, 2 runs (8 atoms, 72 k-points): 21 s (bands at 8 k-points) and 23 s (bands at 13 k-points) on 4 vCPUs (AMD EPYC).", "Gaussian-process model of a hybrid's correction to the bands, 3 runs: 1 s each on 4 vCPUs (AMD EPYC), summing to 3 s.", "HSE06+SOC single point with band energies, 2 runs (8 atoms, 32 k-points, light settings): 2.3 min (bands at 15 k-points) and 3.1 min (bands at 18 k-points) on 16 vCPUs (AMD EPYC).", "r²SCAN+SOC single point with band energies (8 atoms, 72 k-points, bands at 54 k-points): 32 s on 16 vCPUs (Intel Xeon).", "BoltzTraP2, band interpolation and Boltzmann transport, 3 runs (8 atoms, 14 bands): from 25 s (86 irreducible k-points) to 33 s (126 irreducible k-points) on 4 vCPUs (Intel Xeon), summing to 87 s.", "BoltzTraP2, band interpolation and search for valleys (8 atoms, 14 bands, 78 irreducible k-points): 4 s on 4 vCPUs (Intel Xeon).", "Together these used 1.9 vCPU-hours."]}}